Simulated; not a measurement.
{"formula": "Cs3Nb2Br9", "space_group": "P6_3/mmc", "property": "band gap", "method": {"name": "HSE06, without phonons or spin–orbit coupling", "program": "dft", "known_error": "In our one test on a magnet of a 4d or 5d metal HSE06's gap was about 2 eV wider than the measured one, and in 44 magnetic insulators of 3d metals it missed by 0.7 eV on average."}, "notes": ["Whether the gap is direct is judged in the zone of the magnetic cell, which is twice as large as the crystal's primitive cell and folds its bands.", "An atomic sphere holds only a third to three quarters of a 4d or 5d ion's spin.", "The remaining notes are on the crystal's structure and ground state.", "r²SCAN+rVV10 can choose the wrong magnetic order, or give one to a crystal that really has none."], "values": {"band_gap_eV": 1.17, "gap_type": "indirect, but nearly direct", "least_direct_gap_eV": 1.19, "sizes_of_the_largest_moments_within_atomic_spheres_μB": {"Nb": 0.6}}, "structure": {"cell": {"a": 7.697, "c": 18.062}, "sites": [["Cs", "2b", 0, 0, 0.25], ["Cs", "4f", "1/3", "2/3", 0.0736], ["Nb", "4f", "1/3", "2/3", 0.6754], ["Br", "6h", 0.493, 0.986, 0.25], ["Br", "12k", 0.1728, 0.3456, 0.5929]], "relaxed_in": "r²SCAN+rVV10", "starting_structure": "a calculated one from the Materials Cloud three-dimensional crystals database, as copied in the data set Massive Atomic Diversity"}, "ground_state": {"method": "r²SCAN+rVV10", "program": "dft", "energy_above_hull_meV_per_atom": 0, "band_gap_eV": 0.71, "magnetic_order": "antiferromagnetic"}, "run_times": {"this_property": ["HSE06 single point with band energies (56 atoms, 4 k-points, bands at 3 k-points, spin-polarised): 2.4 min on 32 vCPUs (AMD EPYC).", "PBEsol+U single point (56 atoms, 2 k-points, spin-polarised): 90 s on 4 vCPUs (AMD EPYC).", "HSE06 single point (56 atoms, 4 k-points, spin-polarised): 21 min on 32 vCPUs (AMD EPYC).", "Together these used 12 vCPU-hours."]}}